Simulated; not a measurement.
{"what": "The passage of one Pt atom through monolayer 1T-HfS₂ with one S vacancy in the upper face.", "series": ["Metals through monolayer 1T-HfS₂ with one S vacancy in the upper face (the metal changes)", "Pt through openings in monolayer 1T-HfS₂ (the opening changes)", "Pt through sheets with one chalcogen vacancy in the upper face (the sheet changes)"], "method": "Plane-wave PAW DFT in our DFT code, with a smooth cutoff about 570 eV, Gaussian smearing of 0.01 eV, a dipole correction and a search for lower electronic states at each minimum and top. Structures, and every value that names no other method, are from r²SCAN+rVV10 on Γ alone, at its own lattice constant. The values of HSE06+rVV10, rev-vdW-DF2, RPBE are single points at those structures, and not their own minima or saddles. HSE06's rVV10 has our DFT code's own fitted damping. RPBE has no dispersion. Each value under energies includes the change that r²SCAN+rVV10 gave on a Γ-centred 3×3 k-mesh. The periodic cell is neutral, with one guest, and the sheet free-standing, with no substrate, metal film or field. Energies are static, with no zero-point or thermal terms, and with collinear spin and no spin–orbit coupling.", "search": "The learned potential PET-MAD-S 1.6 proposed the structures: it dropped the atom on up to ten spots of each face (or of one, where they're alike) and put it at 16 random places in the sheet, all within 2.7 Å of the defect's middle, and relaxed 11 ways through, of which 1 had its minima relaxed in DFT. The minima and tops given here were then relaxed in r²SCAN+rVV10, with every atom free and the cell fixed, the tops by a climbing elastic band. The atom was also dropped into the widest channel in r²SCAN+rVV10 itself. The path is the lowest over all those hops, which may be joined through copies by symmetry. Hops that looked far lower than the highest weren't climbed. No path was tried on which the atom stays behind in place of one of the sheet's, so a lower route may exist.", "lab_check": "The barriers are unchecked, as we found no measured one for a metal's passage through a known opening. Against related measurements, mostly on supported sheets or bulk crystals, r²SCAN+rVV10 missed two of our marks. Taking a top under the free atom's energy plus 0.3 eV as passable, it gave 4 of 5 reported outcomes (3 of them inferred with DFT's help), but not the only one that was blocked, Au at bilayer silica. For K on graphene it gave a binding 46% (0.46 eV) stronger, and a height just over 7% lower, than those on graphite, against marks of 25% and 7%. It met our marks on 6 bond lengths in graphene's holes (1.2% off on average; 4 are EXAFS fits of N-doped carbon powders) and on adatoms' sites and magnetism (5 of 6 right, but not Co's site).", "known_errors": "The search can miss a lower path or minimum. A second one, with other random starts and twice the effort, moved 5 of 58 random cases' barriers by over 0.1 eV: one down by 0.4 eV (53%), and four up by 8 to 14%. Another learned potential led DFT to a barrier over 0.1 eV lower in 2 of 27 (by 4 to 5%), and to such a deeper minimum in 1 of 28 (by 7% of its binding). Cells about twice as large moved 10 barriers by 0.05 eV on average (1.5% of their mean, but 45% of the smallest), and their binding energies by up to 7%, though the cases that depend most on the k-mesh weren't among them. In 4 cases VASP, on the same structures, differed by up to 0.02 eV in the barrier (at most 8%) and up to 0.13 eV in the binding energy (29% of that one).", "definitions": "A minimum counts if the guest has pulled none of the sheet's atoms from its place and lies within 3.5 Å of the defect's axis, or else only where no other was found. A landing is the lowest such one that an atom dropped from that side relaxed into, which can lie within the sheet, or at which the proposed paths stopped at over 1.9 Å from the middle on that side, if the way from there has the same top. A barrier is the path's top over that landing, so it leaves out the energy to get away again afterwards. The binding energy is the free atom's and the empty sheet's, less that of the deepest minimum that counts, which needn't lie on the path. A height is over the sheet's middle plane, as that lies about the atom. The solid metal is fcc Pt.", "empty_sheet": {"cell": "Hf16S31", "unstrained_lattice_constant_A": 3.633, "faces_are_alike": false, "widest_straight_channel_radius_to_the_nuclei_A": 2.03, "cell_moment_muB": {"r²SCAN+rVV10": 0.0, "HSE06+rVV10": 0.0, "rev-vdW-DF2": 0.0, "RPBE": 0.0}, "highest_filled_and_lowest_empty_level_from_the_upper_vacuum_eV": {"r²SCAN+rVV10": [-5.13, -4.97], "HSE06+rVV10": [-5.17, -4.81]}, "about": "This is the lowest form that was found from starts near the plain cut. One whose atoms have hopped to other sites could be lower.", "largest_move_as_the_opening_relaxed_A": 0.41}, "free_atom_moment_muB": {"r²SCAN+rVV10": 2.0, "HSE06+rVV10": 2.0, "rev-vdW-DF2": 2.0, "RPBE": 2.0}, "energies": {"barrier_from_above_eV": {"r²SCAN+rVV10": 2.96, "HSE06+rVV10": 2.97, "rev-vdW-DF2": 2.89, "RPBE": 3.15}, "barrier_from_below_eV": {"r²SCAN+rVV10": 0.69, "HSE06+rVV10": 0.74, "rev-vdW-DF2": 0.8, "RPBE": 1.07}, "binding_energy_eV": {"r²SCAN+rVV10": 7.63, "HSE06+rVV10": 7.33, "rev-vdW-DF2": 7.2, "RPBE": 6.16}, "top_over_the_free_atom_eV": {"r²SCAN+rVV10": -4.67, "HSE06+rVV10": -4.36, "rev-vdW-DF2": -4.31, "RPBE": -3.01}, "deepest_minimum_over_the_solid_metal_eV": {"r²SCAN+rVV10": -1.52}, "top_over_the_solid_metal_eV": {"r²SCAN+rVV10": 1.44}, "deepest_minimum_over_an_adatom_on_the_perfect_sheet_eV": {"r²SCAN+rVV10": -3.01, "HSE06+rVV10": -2.84, "rev-vdW-DF2": -2.59, "RPBE": -2.57}, "top_over_an_adatom_on_the_perfect_sheet_eV": {"r²SCAN+rVV10": -0.04, "HSE06+rVV10": 0.13, "rev-vdW-DF2": 0.3, "RPBE": 0.58}}, "agreement": {"barrier_from_above": "The 4 functionals span 0.26 eV (9% of r²SCAN+rVV10's value), and agree on the sign.", "binding_energy": "The 4 functionals span 1.47 eV (19% of r²SCAN+rVV10's value), and agree on the sign.", "top_over_the_free_atom": "The 4 functionals span 1.66 eV (36% of r²SCAN+rVV10's value), and agree on the sign."}, "rates": {"about": "log₁₀ of the passages a second of an atom at the upper landing, by Arrhenius's law with an assumed, and not calculated, attempt frequency of 10¹³ per second. It leaves out getting away on the far side, and the atom's leaving by easier ways.", "at_100_C": {"r²SCAN+rVV10": -27.0, "HSE06+rVV10": -27.1, "rev-vdW-DF2": -26.0, "RPBE": -29.5, "spread_in_decades": 3.5}, "at_400_C": {"r²SCAN+rVV10": -9.2, "HSE06+rVV10": -9.2, "rev-vdW-DF2": -8.6, "RPBE": -10.6, "spread_in_decades": 1.9}}, "landing_from_above": {"height_A": 1.55, "nearest_neighbours_A": {"Hf": [2.62, 2.62, 2.62]}, "guest_hirshfeld_moment_muB": 0.0, "guest_bader_charge_e": -0.94, "largest_move_of_a_sheet_atom_A": 0.37, "cell_moment_muB": {"r²SCAN+rVV10": 0.0, "HSE06+rVV10": 0.0, "rev-vdW-DF2": 0.0, "RPBE": 0.0}, "highest_filled_and_lowest_empty_level_from_the_upper_vacuum_eV": {"r²SCAN+rVV10": [-6.67, -4.92], "HSE06+rVV10": [-7.02, -4.77]}}, "landing_from_below": {"height_A": -1.16, "nearest_neighbours_A": {"S": [2.4, 2.4, 2.4], "Hf": [2.61, 2.61, 2.61]}, "guest_hirshfeld_moment_muB": 0.0, "guest_bader_charge_e": -0.69, "largest_move_of_a_sheet_atom_A": 0.44, "cell_moment_muB": {"r²SCAN+rVV10": 0.0, "HSE06+rVV10": 0.0, "rev-vdW-DF2": 0.0, "RPBE": 0.0}, "highest_filled_and_lowest_empty_level_from_the_upper_vacuum_eV": {"r²SCAN+rVV10": [-5.41, -4.95], "HSE06+rVV10": [-5.45, -4.79]}}, "top_of_the_path": {"height_A": 0.09, "nearest_neighbours_A": {"Hf": [2.46, 2.46, 2.46]}, "guest_hirshfeld_moment_muB": 0.0, "guest_bader_charge_e": -0.97, "largest_move_of_a_sheet_atom_A": 0.21, "cell_moment_muB": {"r²SCAN+rVV10": 0.0, "HSE06+rVV10": 0.0, "rev-vdW-DF2": 0.0, "RPBE": 0.0}, "highest_filled_and_lowest_empty_level_from_the_upper_vacuum_eV": {"r²SCAN+rVV10": [-5.72, -5.23], "HSE06+rVV10": [-5.84, -5.1]}, "energy_of_bending_the_sheet_alone_eV": 1.34}, "path": {"about": "From above to below, in r²SCAN+rVV10, without the finer mesh. Energies count from the landing from above, and the images' include the smearing's entropy.", "steps": [{"minimum_eV": 0.0, "height_A": 1.55, "nearest_neighbours_A": {"Hf": [2.62, 2.62, 2.62]}}, {"hop": "climbed", "top_eV": 3.08, "images_height_A": [1.55, 1.04, 0.09, -0.82, -1.11, -1.16], "images_eV": [0.0, 1.04, 3.08, 2.28, 2.14, 2.13], "images_cell_moment_muB": [0, 0, 0, 0, 0, 0]}, {"minimum_eV": 2.13, "height_A": -1.16, "nearest_neighbours_A": {"S": [2.4, 2.4, 2.4], "Hf": [2.61, 2.61, 2.61]}}], "crosses_this_far_from_the_axis_A": 0.0}, "structures": {"about": "Cartesian positions in Å, from r²SCAN+rVV10, of the guest and of 24 of the sheet's atoms about its way.", "cell": [[14.533, 0.0, 0.0], [-7.267, 12.586, 0.0], [0.0, 0.0, 17.0]], "empty": ["Hf -2.09 1.21 -0.27", "S -1.76 -1.01 -1.39", "S -1.82 3.06 1.38", "S -3.79 2.19 -1.58", "Hf 0.00 -2.41 -0.27", "S 1.74 -3.10 1.38", "S 0.00 -4.37 -1.58", "Hf 2.09 1.21 -0.27", "S 3.56 0.04 1.38", "S 1.76 -1.01 -1.39", "Hf 0.00 4.20 0.01", "S 1.82 3.06 1.38", "S 0.00 2.03 -1.39", "S -1.83 5.25 -1.41", "Hf 3.64 -2.10 0.01", "S 3.63 -4.21 -1.41", "S 5.46 -1.04 -1.41", "S 3.79 2.19 -1.58", "S 1.83 5.25 -1.41", "S -3.56 0.04 1.38", "S -5.46 -1.04 -1.41", "Hf -3.64 -2.10 0.01", "S -1.74 -3.10 1.38", "S -3.63 -4.21 -1.41"], "landing_from_above": ["Pt 0.00 0.00 1.48", "Hf -1.80 1.04 -0.11", "S -1.85 -1.07 -1.52", "S -1.79 3.10 1.42", "S -3.67 2.12 -1.44", "Hf 0.00 -2.08 -0.11", "S 1.79 -3.10 1.42", "S 0.00 -4.24 -1.44", "Hf 1.80 1.04 -0.11", "S 3.58 0.00 1.41", "S 1.85 -1.07 -1.52", "Hf 0.00 4.19 -0.02", "S 1.79 3.10 1.41", "S 0.00 2.13 -1.52", "S -1.84 5.25 -1.43", "Hf 3.63 -2.10 -0.02", "S 3.63 -4.21 -1.42", "S 5.46 -1.04 -1.43", "S 3.67 2.12 -1.44", "S 1.83 5.25 -1.43", "S -3.58 0.00 1.42", "S -5.46 -1.03 -1.43", "Hf -3.63 -2.10 -0.02", "S -1.79 -3.10 1.42", "S -3.63 -4.21 -1.43"], "landing_from_below": ["Pt 0.00 0.00 -1.32", "Hf -2.06 1.19 -0.25", "S -2.06 -1.19 -1.66", "S -1.81 3.05 1.38", "S -3.79 2.19 -1.57", "Hf 0.00 -2.38 -0.25", "S 1.74 -3.09 1.38", "S 0.00 -4.38 -1.57", "Hf 2.06 1.19 -0.25", "S 3.55 0.04 1.38", "S 2.06 -1.19 -1.66", "Hf 0.00 4.20 -0.04", "S 1.81 3.05 1.38", "S 0.00 2.38 -1.66", "S -1.86 5.30 -1.37", "Hf 3.63 -2.10 -0.04", "S 3.66 -4.26 -1.37", "S 5.52 -1.04 -1.37", "S 3.79 2.19 -1.57", "S 1.86 5.30 -1.37", "S -3.55 0.04 1.38", "S -5.52 -1.04 -1.37", "Hf -3.63 -2.10 -0.04", "S -1.74 -3.09 1.38", "S -3.66 -4.26 -1.37"], "top_of_the_path": ["Pt 0.00 0.00 0.06", "Hf -2.13 1.23 -0.06", "S -1.90 -1.10 -1.44", "S -1.87 3.18 1.44", "S -3.80 2.20 -1.55", "Hf 0.00 -2.46 -0.06", "S 1.81 -3.21 1.44", "S 0.00 -4.39 -1.55", "Hf 2.13 1.23 -0.07", "S 3.69 0.04 1.44", "S 1.90 -1.10 -1.45", "Hf 0.00 4.17 -0.02", "S 1.87 3.17 1.44", "S 0.00 2.20 -1.45", "S -1.83 5.28 -1.41", "Hf 3.61 -2.09 -0.02", "S 3.66 -4.22 -1.41", "S 5.48 -1.06 -1.41", "S 3.81 2.20 -1.55", "S 1.83 5.28 -1.41", "S -3.69 0.04 1.44", "S -5.48 -1.06 -1.41", "Hf -3.61 -2.09 -0.02", "S -1.81 -3.21 1.44", "S -3.66 -4.22 -1.41"]}, "run_times": ["relaxation with r²SCAN+rVV10 in our DFT code (3 atoms): 8 s on 8 vCPUs (AMD EPYC).", "starting structures, relaxed by the learned potential PET-MAD-S 1.6 (47 atoms): 39 s on 4 vCPUs (AMD EPYC).", "r²SCAN+rVV10 relaxations in our DFT code, with searches for lower electronic states, 23 runs (47 to 48 atoms): 51 to 289 s each on 16 vCPUs (AMD EPYC, Intel Xeon).", "a search for resting places and paths, by the learned potential PET-MAD-S 1.6 (48 atoms): 365 s on 8 vCPUs (Intel Xeon).", "r²SCAN+rVV10 climbing elastic band in our DFT code, with a search for lower electronic states at its top (48 atoms): 339 s on 16 vCPUs (AMD EPYC).", "single points in our DFT code, with searches for lower electronic states, by r²SCAN+rVV10, rev-vdW-DF2, RPBE, 5 runs (1 to 48 atoms): 229 to 873 s each on 16 vCPUs (AMD EPYC, Intel Xeon).", "HSE06+rVV10 single point in our DFT code, started from r²SCAN+rVV10's, with searches for lower electronic states, 5 runs (1 to 48 atoms): 28 to 45 s each on one H200.", "single points in our DFT code, with searches for lower electronic states, by r²SCAN+rVV10 (47 atoms): 109 s on 16 vCPUs (AMD EPYC).", "r²SCAN+rVV10 relaxation of the solid metal in our DFT code (1 atoms): 10 s on 8 vCPUs (AMD EPYC)."]}